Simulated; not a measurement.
{"formula": "NaNb3Te4O16", "space_group": "P2_1/m", "property": "effective masses", "method": {"name": "r²SCAN without spin–orbit coupling or phonons, as the bare bands' conductivity masses, averaged over each edge's carriers at 300 K", "program": "The DFT code and BoltzTraP2 26.3.1", "known_error": "We have no test on bands as narrow as its holes', whose masses depend strongly on the functional, and whose real carriers often hop as small polarons, while in our tests the electrons' masses of 12 semiconductors were 8% off HSE06's."}, "notes": ["A carrier's mass is the harmonic mean over directions.", "The distance to the next band is the least at one k-point, among the states within 0.1 eV of the edge.", "Values are capped at 50 mₑ. A heavier mass is only rough, and the interpolation's noise can make it far too light.", "Coordinates of k are in the reciprocal axes of the conventional cell.", "The remaining notes are on the crystal's structure and ground state.", "The gap in r²SCAN is typically 20 to 30% too narrow, by our tests."], "caution": "Some of these results are doubtful; see the notes after them.", "values": {"electron_mass_mₑ": 1.7, "electron_masses_by_direction_mₑ": {"along b": 0.56, "along a": "over 50", "normal to the ab plane": "over 50"}, "electron_density_of_states_mass_mₑ": 4.7, "effective_density_of_conduction_states_at_300_K_per_cm3": 2.6e+20, "conduction_bottom_at": "zone-boundary point k = (0.5, 0, 0)", "distance_to_the_next_conduction_band_eV": 0.26, "hole_mass_mₑ": 3.4, "hole_masses_by_direction_mₑ": {"along a": 1.8, "along b": 5.1, "normal to the ab plane": 7.4}, "hole_density_of_states_mass_mₑ": 3.3, "effective_density_of_valence_states_at_300_K_per_cm3": 1.5e+20, "valence_top_at": "Γ", "distance_to_the_next_valence_band_eV": 0.11}, "structure": {"cell": {"a": 6.635, "b": 7.46, "c": 14.161, "beta": 102.9}, "sites": [["Na", "2a", 0, 0, 0], ["Nb", "2d", 0.5, 0, 0.5], ["Nb", "4f", 0.424, 0.0003, 0.2253], ["Te", "2e", 0.014, 0.25, 0.5025], ["Te", "2e", 0.0706, 0.25, 0.7883], ["Te", "2e", 0.5578, 0.25, 0.0011], ["Te", "2e", 0.9078, 0.25, 0.2253], ["O", "2e", 0.1932, 0.25, 0.9183], ["O", "2e", 0.357, 0.25, 0.1883], ["O", "2e", 0.4901, 0.25, 0.7607], ["O", "2e", 0.5787, 0.25, 0.5201], ["O", "2e", 0.8534, 0.25, 0.0793], ["O", "2e", 0.8761, 0.25, 0.3758], ["O", "4f", 0.1221, 0.5616, 0.2028], ["O", "4f", 0.2025, 0.0601, 0.4928], ["O", "4f", 0.2804, 0.5549, 0.7824], ["O", "4f", 0.3752, 0.5589, 0.0731], ["O", "4f", 0.4533, 0.0338, 0.3574]], "relaxed_in": "r²SCAN", "starting_structure": "a measured one from the Crystallography Open Database"}, "ground_state": {"method": "r²SCAN", "program": "dft", "energy_above_hull_meV_per_atom": 0, "magnetic_order": "none"}, "notes_on_the_results": {"notes": ["Electrons, whose edge lies at the zone-boundary point k = (0.5, 0, 0): 0.56 mₑ along b, 83 along a and 1100 normal to the ab plane, with a harmonic mean of 1.68. Their density-of-states mass, with all bands and valleys, is 4.70 mₑ. At the edge's own wavevector, the next band lies 0.26 eV higher. Among the states within 0.1 eV of the edge, that vertical distance is no smaller.", "HSE06 puts the conduction bottom at zone-boundary point k = (0.5, 0, −0.5), so the electrons' masses may differ from these."]}, "run_times": {"this_property": ["r²SCAN single point with band energies, 6 runs (48 atoms, 16 k-points): from 12 s (bands at 1 k-point) to 3.5 min (bands at 320 k-points) on 16 vCPUs (AMD EPYC), summing to 10 min.", "BoltzTraP2, band interpolation and Boltzmann transport (48 atoms, 7 bands, 456 irreducible k-points): 3 s on 4 vCPUs (Intel Xeon).", "Together these used 2.7 vCPU-hours."]}}